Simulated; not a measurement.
{"formula": "TiTaNbRh", "space_group": "P4mm", "property": "plasma frequency and Fermi velocity", "method": {"name": "r²SCAN", "program": "The DFT code and BoltzTraP2 26.3.1", "known_error": "In our tests on 28 metals, its plasma frequencies missed the measured ones by 13% in the median and were mostly too high, most of all in the magnets Fe and FeSn, at 1.7 and 2.6 times the measured."}, "notes": ["BoltzTraP2 interpolated the bands from 671 irreducible k-points. The sums over the Fermi surface are at 300 K, without spin–orbit coupling. The plasma frequency is Drude's, unscreened. All electrons are taken to have one mean free path λ, which isn't calculated. Correlations that make electrons heavier are left out."], "structure": {"cell": {"a": 3.192, "c": 6.457}, "sites": [["Ti", "1a", 0, 0, 0], ["Ta", "1a", 0, 0, 0.4891], ["Nb", "1b", 0.5, 0.5, 0.75], ["Rh", "1b", 0.5, 0.5, 0.2454]], "relaxed_in": "r²SCAN", "starting_structure": "a calculated one from the Alexandria database"}, "values": {"plasma_frequency_eV": 4.86, "rms_fermi_velocity_1e5_m_per_s": 4.94, "resistivity_times_mean_free_path_1e-16_ohm_m2": 11.4, "lowest_plasma_frequency_eV": 3.71, "highest_plasma_frequency_eV": 5.34, "resistivity_times_mean_free_path_along_best_axis_1e-16_ohm_m2": 9.54, "resistivity_times_mean_free_path_along_worst_axis_1e-16_ohm_m2": 18.3}, "ground_state": {"method": "r²SCAN", "program": "dft", "energy_above_hull_meV_per_atom": 67, "magnetic_order": "none"}, "notes_on_the_results": {"notes": ["The plasma frequency is 5.34 eV in the ab plane and 3.71 along c, with a root mean square of 4.86. On their own k-mesh, these sums have 0.61 states per eV and atom at the Fermi level.", "The resistivity times λ is 9.54 × 10⁻¹⁶ Ω m² in the ab plane and 18.3 along c, with a harmonic mean of 11.4."]}, "run_times": {"this_property": ["r²SCAN single point with band energies, 5 runs (4 atoms, 648 k-points): from 11 s (bands at 108 k-points) to 18 s (bands at 320 k-points) on 4 vCPUs (AMD EPYC), summing to 75 s.", "BoltzTraP2, band interpolation and Boltzmann transport, 3 runs (4 atoms, 6 bands): from 5 s (108 irreducible k-points) to 7 s (671 irreducible k-points) on 4 vCPUs (Intel Xeon), summing to 17 s.", "Together these used 6.1 vCPU-minutes."]}}